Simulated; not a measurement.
{"formula": "TeSe2", "space_group": "C2/m", "property": "spin–orbit splittings at the band edges", "method": {"name": "r²SCAN with spin–orbit coupling", "program": "dft", "known_error": "In our tests on 11 semiconductors with no atom heavier than tellurium, r²SCAN's split-off energies were typically 5% under the measured ones (in Carrier and Wei, arXiv:cond-mat/0403409), while its gaps are usually too narrow, and its spin splittings have had only one test against measurement (Sakano et al., arXiv:1205.3005)."}, "notes": ["The bands, and so the gap, were made self-consistent with spin–orbit coupling, with no atom moved.", "The crystal has an inversion, which with time reversal keeps every level twofold, so no band's spins are split.", "Coordinates of k are in the reciprocal axes of the conventional cell.", "The remaining notes are on the crystal's structure and ground state.", "Without spin–orbit coupling, a narrow gap in r²SCAN+rVV10 of a compound of Sb, Te, Hg or Tl can be too wide as well as too narrow."], "structure": {"cell": {"a": 10.18, "b": 3.925, "c": 5.105, "beta": 109.18}, "sites": [["Te", "2a", 0, 0, 0], ["Se", "4i", 0.4044, 0, 0.5841]], "relaxed_in": "r²SCAN+rVV10", "starting_structure": "a calculated one from the Alexandria database"}, "values": {"r²SCAN_gap_without_the_coupling_eV": 0.85, "r²SCAN_gap_with_the_coupling_eV": 0.84, "valence_top_at": "near k = (0.83, 0.17, −0.27)", "conduction_bottom_at": "near k = (0.67, 0, 0.31)", "valence_spin_splitting_meV": 0, "valence_spin_splitting_coefficient_α_eV_Å": 0, "conduction_spin_splitting_meV": 0, "conduction_spin_splitting_coefficient_α_eV_Å": 0}, "ground_state": {"method": "r²SCAN+rVV10", "program": "dft", "energy_above_hull_meV_per_atom": 58, "magnetic_order": "none"}, "notes_on_the_results": {"notes": ["Without the coupling, neither edge is a threefold level that lies clear of the other bands, so no split-off energy is given.", "The remaining notes are on the crystal's structure and ground state.", "The crystal lies 58 meV per atom above another structure of this formula, one from the Materials Project in space group C2, whose strongest bonds, judged by their lengths, form chains."]}, "run_times": {"this_property": ["r²SCAN single point, 2 runs (3 atoms): 5 s (100 k-points) and 11 s (420 k-points) on 4 vCPUs (AMD EPYC).", "r²SCAN single point with band energies, 4 runs (3 atoms, 240 k-points): from 6 s (bands at 34 k-points) to 14 s (bands at 374 k-points) on 4 vCPUs (AMD EPYC), summing to 36 s.", "r²SCAN+SOC single point with band energies (3 atoms, 200 k-points, with a search for the band edges over many further k-points): 8 s on 16 vCPUs (AMD EPYC).", "Together these used 5.6 vCPU-minutes."]}}